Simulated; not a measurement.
{"formula": "Tl2HgSnSe4", "space_group": "I-42m", "property": "refractive index and optical absorption", "method": {"name": "r²SCAN+rVV10 by independent particles, moved to HSE06's gap, without excitons, local fields, phonons or spin–orbit coupling", "program": "dft", "known_error": "In our tests on 54 crystals with direct gaps over 1.2 eV, it missed the refractive index measured below the gap by 3% on average, while Abbe numbers were about a quarter too high, and absorption near the edge was often only half the measured."}, "notes": ["If p, d or f levels of Tl and Hg form a band edge, spin–orbit coupling mixes them, which can brighten a weak or forbidden transition, though not one that parity forbids, and can shrink the spread between polarisations.", "The onsets share the error of HSE06's gap. In our tests on 56 compounds of Tl, Pb or Bi, HSE06 without spin–orbit coupling missed the measured gap by 0.5 eV on average, and was usually too wide.", "Coordinates of k are in the reciprocal axes of the conventional cell.", "The remaining notes are on the crystal's structure and ground state.", "Without spin–orbit coupling, a narrow gap in r²SCAN+rVV10 of a compound of Sb, Te, Hg or Tl can be too wide as well as too narrow."], "caution": "Some of these results are doubtful; see the notes after them.", "structure": {"cell": {"a": 8.029, "c": 6.931}, "sites": [["Tl", "4c", 0, 0.5, 0], ["Hg", "2a", 0, 0, 0], ["Sn", "2b", 0, 0, 0.5], ["Se", "8i", 0.1749, 0.1749, 0.2681]], "relaxed_in": "r²SCAN+rVV10", "starting_structure": "a calculated one from the Materials Project"}, "values": {"refractive_index_at_long_wavelengths": 3.08, "electronic_permittivity": 9.51, "refractive_index_at_589_nm": 3.81, "refractive_index_at_589_nm_by_polarisation": {"across c": 3.8, "along c": 3.86}, "birefringence_at_long_wavelengths": 0.168, "birefringence_at_589_nm": 0.062, "abbe_number": null, "onset_of_direct_absorption_at_1_per_μm_eV": 1.74, "onset_above_band_gap_eV": 0.61, "onset_of_direct_absorption_at_10_per_μm_eV": 2.21, "direct_absorption_at_589_nm_per_μm": 7.2, "efficiency_of_an_ideal_solar_cell_0.5_μm_thick_by_direct_absorption_percent": 16.4}, "ground_state": {"method": "r²SCAN+rVV10", "program": "dft", "energy_above_hull_meV_per_atom": 0, "magnetic_order": "none"}, "notes_on_the_results": {"notes": ["Every transition is moved up by 0.19 eV, which makes the least direct gap 1.13 eV, as in HSE06. That is also its band gap.", "The transition across r²SCAN+rVV10's least direct gap, at the zone-boundary point k = (1, 0, 0), is forbidden or nearly so: its Kane energy 2|p|²/m is under 0.01 eV. The first transition at that point whose mean Kane energy is 1 eV or more lies 1.11 eV higher.", "Direct absorption that is under 1 per μm, but can still matter in a thick piece, begins at the least direct gap of 1.13 eV.", "Some polarisation reaches 1 per μm at 1.72 eV, and at 2.09 eV all of them do, a spread of 0.38 eV. By axis, it is first reached at 1.72 eV across c and 2.09 eV along c.", "Up to 8 eV, the mean ε₂, smoothed, has peaks of 14 at 3.2 eV and 12 at 4.5 eV.", "Light of 589 nm lies above the direct gap, so the index there is the real part of a complex one, which we haven't tested and which can change fast with the wavelength. The mean index rises by 0.4188 from 656 to 486 nm, for an Abbe number of 6.7, which doesn't count, since the crystal absorbs at or near those wavelengths.", "Sunlight (AM1.5G) offers 43.2 mA/cm² above the band gap of 1.13 eV, of which a film 500 nm thick on a mirror, with no reflection at its front, absorbs 21.6. With only the radiative loss of a perfect absorber with that gap, a film's efficiency would be 16.4%.", "Spin–orbit coupling, which is left out, narrows the least direct gap by 0.22 eV, and may move the onsets by as much. The absorption at 589 nm could then be much stronger."]}, "run_times": {"this_property": ["HSE06 single point with band energies (8 atoms, 4×4×4 k-mesh, bands at 2 k-points): 45 s on 16 vCPUs (AMD EPYC).", "r²SCAN+rVV10 single point with independent-particle optics, 2 runs (8 atoms, 144 k-points): 24 s (1 k-point for the optics, 13 empty bands) and 4.1 min (41 empty bands) on 4 vCPUs (AMD EPYC).", "Together these used 30 vCPU-minutes."]}}